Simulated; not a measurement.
{"formula": "Zn5Ga2Al", "space_group": "Pbam", "property": "relaxed structure and formation energy", "method": {"name": "r²SCAN", "program": "dft", "known_error": "On alloys and other crystals with few anions or none in our tests, it missed measured formation enthalpies by 0.05 eV per atom and volumes by 1.5% on average. Its competing phases and elements may have used any of our builds. Put on one zero, their energies agreed within 0.13 meV per atom in nine of ten, but about one magnetic run in fifty ended in another state."}, "notes": ["A learned potential took the relaxation's first steps, and DFT finished it. No distortion of lower symmetry was looked for, except any that an order of spins or orbitals brings, so the crystal may be unstable against one.", "The hull is built from a list of measured and predicted phases of these elements, in the same method. Most of those were relaxed by a learned potential and then loosely by DFT, which in a few left the potential's cell as it was.", "The states at the Fermi level are averaged over about 0.1 eV.", "A label such as Zn1 counts that element's sites, in the structure's order.", "The formation energy is relative to hcp Zn, α-Ga and fcc Al.", "Our list of phases has no other structure of this formula, so none was compared."], "values": {"formation_energy_eV_per_atom": 0.063, "energy_above_hull_meV_per_atom": 63, "cohesive_energy_eV_per_atom": 2.02, "band_gap_eV": 0.0, "states_at_fermi_level_per_eV_per_atom": 0.28, "unenhanced_sommerfeld_coefficient_mJ_per_K2_per_mol_of_atoms": 0.66, "density_g_per_cm3": 6.71, "volume_Å3_per_atom": 15.25, "magnetic_order": "none", "dimensions_of_bonding": 3, "is_polar": false, "nearest_neighbours_Å": {"Zn–Ga": 2.76, "Zn–Zn": 2.76, "Ga–Al": 2.79}, "neighbours": {"Zn1": "6 Zn (2 at 2.77 and 4 at 2.78 Å), 4 Ga at 2.78 Å and 2 Al at 2.79 Å [cuboctahedron]", "Zn2": "7 Zn (2 at 2.76, 1 at 2.77 and 4 at 2.79 Å), 4 Ga (2 at 2.77 and 2 at 2.79 Å) and 1 Al at 2.80 Å [cuboctahedron]", "Zn3": "4 Ga at 2.76 to 2.81 Å, 6 Zn (2 at 2.76, 2 at 2.78 and 2 at 2.79 Å) and 2 Al at 2.80 Å [cuboctahedron]", "Ga": "10 Zn at 2.76 to 2.81 Å and 2 Al at 2.79 Å [cuboctahedron]", "Al": "4 Ga at 2.79 Å and 8 Zn (2 at 2.79 and 6 at 2.80 Å) [cuboctahedron]"}, "shortest_distances_of_other_pairs_Å": {"Ga–Ga": 3.93, "Al–Al": 3.93}, "lowest_mixture_of_other_formulas": [{"formula": "Zn", "share_of_atoms": 0.625}, {"formula": "Ga", "share_of_atoms": 0.25}, {"formula": "Al", "share_of_atoms": 0.125}], "energy_above_that_mixture_meV_per_atom": 63}, "structure": {"cell": {"a": 5.588, "b": 11.124, "c": 3.926}, "sites": [["Zn", "2a", 0, 0, 0], ["Zn", "4g", 0.0008, 0.2487, 0], ["Zn", "4h", 0.2473, 0.8739, 0.5], ["Ga", "4h", 0.2499, 0.1255, 0.5], ["Al", "2c", 0, 0.5, 0]], "relaxed_in": "r²SCAN", "before_relaxation": {"source": "a calculated one from the Alexandria database", "space_group": "Pbam", "cell": {"a": 5.927, "b": 10.981, "c": 3.941}, "sites": [["Zn", "2a", 0, 0, 0], ["Zn", "4g", 0.0005, 0.2489, 0], ["Zn", "4h", 0.248, 0.8747, 0.5], ["Ga", "4h", 0.2489, 0.1256, 0.5], ["Al", "2c", 0, 0.5, 0]]}}, "notes_on_the_results": {"notes": ["No lower state came from starting with parallel spins."]}, "run_times": {"relaxation_and_ground_state": ["The learned potential PET-MAD, first guess at the structure, which DFT may not use (16 atoms): 16 s on 4 vCPUs (AMD EPYC).", "r²SCAN single point, 2 runs (16 atoms): 14 s (140 k-points, light settings) and 15 s (32 k-points, spin-polarised) on 4 vCPUs (AMD EPYC).", "r²SCAN single point, 3 runs (16 atoms): from 6 s (140 k-points, spin-polarised, light settings) to 11 s (378 k-points) on 16 vCPUs (AMD EPYC), summing to 26 s.", "r²SCAN relaxation, 2 runs (16 atoms): 9 s (180 k-points, 5 steps) and 21 s (378 k-points, 4 steps) on 16 vCPUs (AMD EPYC).", "r²SCAN single point with band energies (16 atoms, 180 k-points, bands at 179 k-points): 13 s on 16 vCPUs (AMD EPYC).", "Together these used 21 vCPU-minutes."]}}